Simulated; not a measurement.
{"formula": "Ca3Sn2O7", "space_group": "Cmcm", "property": "electronic permittivity and Born charges", "method": {"name": "HSE06 perturbation theory, with the ions held, on the structure from r²SCAN", "program": "dft", "known_error": "In our tests of HSE06 on 19 crystals without moments, the electronic permittivity was typically 2% from the measured one, and at worst 35% too low."}, "notes": ["Those differ slightly, which adds to the error of any difference between the runs, and can by itself fail a check.", "The indices and the reflectance, at normal incidence, hold well below the gap and above the vibrations, and the polarisability is by Clausius and Mossotti's relation. A single permittivity is a mean over directions, and the single index and the reflectance follow from the mean electronic permittivity. The principal indices are listed lowest first, and the birefringence is their spread.", "Tensors have x along a and y in the plane of a and b, and a Born tensor is that of the atom at its site's listed position, with a row for each direction of the field. An element's sites are numbered in the structure's order.", "The values leave out spin–orbit coupling.", "The remaining notes are on the crystal's structure and ground state.", "The gap in r²SCAN is typically 20 to 30% too narrow, by our tests."], "caution": "Some of these results are doubtful; see the notes after them.", "values": {"electronic_permittivity": 3.56, "refractive_index": 1.89, "principal_refractive_indices": [1.871, 1.886, 1.899], "birefringence": 0.027, "reflectance_below_the_gap": 0.094, "electronic_polarisability_Å3_per_formula_unit": 17.3, "electronic_permittivity_tensor": [[3.56, 0, 0], [0, 3.61, 0], [0, 0, 3.5]], "born_charges_e": [{"site": "Ca1", "mean": 2.42, "tensor": [[2.23, 0, 0], [0, 2.57, 0], [0, 0, 2.46]]}, {"site": "Ca2", "mean": 2.4, "tensor": [[2.56, 0.04, 0], [-0.06, 2.42, 0], [0, 0, 2.23]]}, {"site": "Sn", "mean": 4.13, "tensor": [[3.96, 0.24, 0], [-0.38, 4.28, 0], [0, 0, 4.16]]}, {"site": "O1", "mean": -2.18, "tensor": [[-2.83, 0, 0], [0, -2.02, 0], [0, 0, -1.69]]}, {"site": "O2", "mean": -2.24, "tensor": [[-1.8, 0, 0], [0, -2.43, 0.55], [0, 0.64, -2.49]]}, {"site": "O3", "mean": -2.22, "tensor": [[-1.69, 0, 0], [0, -2.52, -0.53], [0, -0.64, -2.45]]}, {"site": "O4", "mean": -2.2, "tensor": [[-2.73, 0, 0], [-0.06, -2.03, 0], [0, 0, -1.83]]}]}, "structure": {"cell": {"a": 19.688, "b": 5.682, "c": 5.629}, "sites": [["Ca", "4c", 0, 0.2271, 0.25], ["Ca", "8g", 0.1911, 0.2401, 0.25], ["Sn", "8g", 0.1005, 0.7465, 0.25], ["O", "4c", 0, 0.6396, 0.25], ["O", "8e", 0.0765, 0, 0], ["O", "8e", 0.3753, 0, 0], ["O", "8g", 0.2002, 0.8415, 0.25]], "relaxed_in": "r²SCAN", "starting_structure": "a guess, made by putting other elements into another crystal's structure, and relaxing or resizing it with learned potentials"}, "ground_state": {"method": "r²SCAN", "program": "dft", "energy_above_hull_meV_per_atom": 58, "magnetic_order": "none"}, "notes_on_the_results": {"notes": ["The field's k-mesh was a little too coarse. So HSE06's response is corrected by two thirds of the change that r²SCAN shows from that mesh to a converged one, since HSE06's electronic permittivity changed by about that share in our tests. Uncorrected, the mean electronic permittivity is 3.55.", "The structure's stability wasn't tested in HSE06. In r²SCAN a vibration at Γ is imaginary, at 139i cm⁻¹.", "The remaining notes are on the crystal's structure and ground state.", "Another structure of this formula, one from the Materials Project in space group Cmc2_1, lies 33 meV per atom below the crystal."]}, "run_times": {"this_property": ["HSE06 single point (24 atoms, 15 k-points): 10 s on 16 vCPUs (AMD EPYC).", "HSE06 DFPT permittivity and Born charges with their ground state (24 atoms, 15 k-points): 11 min on 16 vCPUs (AMD EPYC).", "r²SCAN DFPT permittivity and Born charges with their ground state (24 atoms, 15 k-points): 38 s on 16 vCPUs (AMD EPYC).", "r²SCAN DFPT permittivity and Born charges with their ground state (24 atoms, 32 k-points, further k-points of its own for the field's response): 27 s on 16 vCPUs (AMD EPYC).", "Together these used 3.2 vCPU-hours."]}}